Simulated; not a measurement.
{"formula": "La3Au9Ga2", "space_group": "Immm", "property": "Mössbauer parameters", "of": {"nucleus": "197Au"}, "method": {"name": "r²SCAN", "program": "dft", "known_error": "Those of linear gold(I) were 11 to 38% too small, and those of square-planar gold(III) up to 1.9 mm/s off, most of all where the measured one is near zero."}, "notes": ["Spin–orbit coupling is left out, which can move the gradients at and beside Au. In our tests it moved some heavy elements' by next to nothing, and Bi's in Bi₂Se₃ by over half.", "Where the asymmetry is near 1, the signs and Vzz's axis say little.", "The line was fitted to shifts from −1.47 to +2.45 mm/s, so one outside that range may be further off."], "structure": {"cell": {"a": 4.55, "b": 10.205, "c": 13.01}, "sites": [["La", "2a", 0, 0, 0], ["La", "4i", 0, 0, 0.305], ["Au", "2d", 0.5, 0, 0.5], ["Au", "8l", 0, 0.2833, 0.1269], ["Au", "8l", 0, 0.3665, 0.3394], ["Ga", "4h", 0, 0.2079, 0.5]], "relaxed_in": "r²SCAN", "starting_structure": "a calculated one from the Alexandria database"}, "values": {"sites": {"Au1": {"isomer_shift_mm_per_s": null, "quadrupole_splitting_mm_per_s": 1.31, "Vzz_1e21_V_per_m2": 10.9, "asymmetry": 0.9, "Vzz_axis": "along a"}, "Au2": {"isomer_shift_mm_per_s": null, "quadrupole_splitting_mm_per_s": 1.83, "Vzz_1e21_V_per_m2": 17.1, "asymmetry": 0.18, "Vzz_axis": "at 87° to its shortest bond (to Au)"}, "Au3": {"isomer_shift_mm_per_s": null, "quadrupole_splitting_mm_per_s": -2.41, "Vzz_1e21_V_per_m2": -21.4, "asymmetry": 0.63, "Vzz_axis": "at 37° to its shortest bond (to Ga)"}}}, "ground_state": {"method": "r²SCAN", "program": "dft", "energy_above_hull_meV_per_atom": 74, "magnetic_order": "none"}, "notes_on_the_results": {"notes": ["The parameters are for atoms at rest. Velocities are for the γ ray of 77.3 keV. The splitting has the sign of eQVzz, for the ground level's tabulated quadrupole moment Q of +547 mb (Stone, IAEA, INDC(NDS)-0833, 2021). A site's number counts its element's sites in the structure's order.", "At Au1 the isomer shift comes out as +2.52 mm/s.", "At Au2 the isomer shift comes out as +3.52 mm/s.", "At Au3 the isomer shift comes out as +3.67 mm/s.", "By Löwdin's projections in the DFT code, Au1's d orbitals hold 9.66 electrons, and dxy + dx²−y² − (dxz + dyz)/2 − dz² is −0.01, with z along the axis of Vzz; Au2's d orbitals hold 9.66 electrons, and dxy + dx²−y² − (dxz + dyz)/2 − dz² is −0.01, with z along the axis of Vzz; Au3's d orbitals hold 9.64 electrons, and dxy + dx²−y² − (dxz + dyz)/2 − dz² is +0.01, with z along the axis of Vzz. These counts move charge from anions to cations, so they compare only between sites with like neighbours, and to about 0.03 electron. A positive imbalance makes Vzz more positive, but uneven p orbitals, which aren't counted, often outweigh it.", "The isomer shift is against a source in Pt, from the density at the nucleus by a straight line that is fitted to the measured shifts of 12 sites. It misses those by nearly a fifth of their range, so the shift isn't given as a value."]}, "run_times": {"this_property": ["r²SCAN single point with electric field gradients (14 atoms, 675 k-points): 3.0 min on 4 vCPUs (Intel Xeon).", "r²SCAN single point with electric field gradients on a coarser k-mesh as a check (14 atoms, 288 k-points): 94 s on 4 vCPUs (Intel Xeon).", "r²SCAN single point (14 atoms, 288 k-points): 31 s on 16 vCPUs (Intel Xeon).", "Together these used 26 vCPU-minutes."]}}